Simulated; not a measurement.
{"formula": "Rb2TcO4", "space_group": "Pnma", "property": "relaxed structure and formation energy", "method": {"name": "r²SCAN", "program": "dft", "known_error": "On oxides and halides in our tests, it missed measured formation enthalpies by 0.07 eV per atom and volumes by 1% on average. Its competing phases and elements may have used any of our builds. Put on one zero, their energies agreed within 0.13 meV per atom in nine of ten, but about one magnetic run in fifty ended in another state."}, "notes": ["A learned potential took the relaxation's first steps, and DFT finished it. No distortion of lower symmetry was looked for, except any that an order of spins or orbitals brings, so the crystal may be unstable against one.", "The hull is built from a list of measured and predicted phases of these elements, in the same method. Most of those were relaxed by a learned potential and then loosely by DFT, which in a few left the potential's cell as it was.", "In our tests the cohesive energies of 22 transition metals missed by 0.4 eV per atom on average, and a compound carries its elements' errors in proportion.", "The density takes Tc's mass number as 98.", "A label such as Rb1 counts that element's sites, in the structure's order.", "The formation energy is relative to bcc Rb, hcp Tc and O₂ molecules.", "Technetium has no stable isotope, so this crystal is radioactive.", "r²SCAN can choose the wrong magnetic order, or give one to a crystal that really has none."], "caution": "Some of these results are doubtful; see the notes after them.", "values": {"formation_energy_eV_per_atom": -1.835, "energy_above_hull_meV_per_atom": 6, "cohesive_energy_eV_per_atom": 4.57, "band_gap_eV": 0.12, "gap_is_direct": true, "least_direct_gap_eV": 0.12, "density_g_per_cm3": 3.94, "volume_Å3_per_atom": 20.05, "magnetic_order": "ferromagnetic", "kind_of_order_is_decided_in_this_method": false, "net_moment_μB_per_formula_unit": 1.0, "dimensions_of_bonding": 3, "is_polar": false, "nearest_neighbours_Å": {"Tc–O": 1.76, "Rb–O": 2.76}, "neighbours": {"Rb1": "9 O (7 at 2.87 to 3.05 and 2 at 3.48 Å)", "Rb2": "10 O (1 at 2.76 and 9 at 3.13 to 3.47 Å) [1 more O at 4.13 Å]", "Tc": "4 O (1 at 1.76, 2 at 1.77 and 1 at 1.78 Å) [TcO₄ tetrahedron, angles 106 to 113°]", "O1": "1 Tc at 1.78 Å and 5 Rb at 2.88 to 3.40 Å", "O2": "1 Tc at 1.76 Å and 4 Rb (1 at 2.76, 1 at 3.05 and 2 at 3.48 Å)", "O3": "1 Tc at 1.77 Å and 5 Rb at 2.87 to 3.47 Å"}, "shortest_distances_of_other_pairs_Å": {"Rb–Tc": 3.57}, "lowest_mixture_of_other_formulas": [{"formula": "Rb3Tc2O8", "space_group": "R-3m", "share_of_atoms": 0.531, "formation_energy_eV_per_atom": -1.867, "structure_is_from": "Alexandria"}, {"formula": "Rb6Tc2O9", "space_group": "C2/c", "share_of_atoms": 0.463, "formation_energy_eV_per_atom": -1.781, "structure_is_by_analogy": true}, {"formula": "Tc", "share_of_atoms": 0.007}], "energy_above_that_mixture_meV_per_atom": -21}, "structure": {"cell": {"a": 8.08, "b": 6.241, "c": 11.136}, "sites": [["Rb", "4c", 0.0093, 0.25, 0.2063], ["Rb", "4c", 0.3393, 0.25, 0.9197], ["Tc", "4c", 0.281, 0.25, 0.5774], ["O", "4c", 0.204, 0.25, 0.4278], ["O", "4c", 0.498, 0.25, 0.5676], ["O", "8d", 0.2003, 0.0243, 0.6536]], "relaxed_in": "r²SCAN", "before_relaxation": {"source": "a guess, made by putting other elements into another crystal's structure, and relaxing or resizing it with learned potentials", "space_group": "Pnma", "cell": {"a": 8.154, "b": 6.312, "c": 11.16}, "sites": [["Rb", "4c", 0.0032, 0.25, 0.2077], ["Rb", "4c", 0.3339, 0.25, 0.9208], ["Tc", "4c", 0.2781, 0.25, 0.5794], ["O", "4c", 0.1913, 0.25, 0.4338], ["O", "4c", 0.4926, 0.25, 0.5725], ["O", "8d", 0.2066, 0.0222, 0.6544]]}}, "notes_on_the_results": {"notes": ["The crystal lies 6 meV per atom above another structure of this formula, one built by analogy with a form of Rb₂RuO₄, in space group P2_1/c. That structure has a formation energy of −1.841 eV per atom and 20.2 Å³ per atom, and is listed with 28 atoms in its primitive cell. On its own mesh of k-points, that structure's gap is 0.6 eV in r²SCAN (a full calculation may find another magnetic order, and a gap that differs by about 1 eV).", "The magnetic order is undecided, since the lowest states are too close to rank with confidence.", "The gap depends on the order: in r²SCAN and on the same k-points, another state, with opposed spins and no net moment, has a gap that is 0.20 eV wider.", "The band gap is direct, at Γ. Both edges of the gap belong to the majority spin.", "Without a U, the gap in r²SCAN of a compound with moments on an open d shell can be several times too narrow."]}, "run_times": {"relaxation_and_ground_state": ["The learned potential PET-MAD, first guess at the structure, which DFT may not use (28 atoms): 6 s on 4 vCPUs (AMD EPYC).", "r²SCAN single point, 2 runs (28 atoms): 38 s (36 k-points, light settings) and 55 s (18 k-points, spin-polarised) on 4 vCPUs (Intel Xeon).", "r²SCAN single point, 19 runs (spin-polarised): from 6 s (28 atoms, 36 k-points, light settings) to 79 s (56 atoms, 48 k-points) on 16 vCPUs, summing to 10 min.", "r²SCAN relaxation (28 atoms, 72 k-points, spin-polarised, 7 steps): 25 s on 16 vCPUs (AMD EPYC).", "r²SCAN single point with band energies, 2 runs (28 atoms, 96 k-points, spin-polarised): 13 s (bands at 4 k-points) and 92 s (bands at 78 k-points) on 16 vCPUs.", "Together these used 3.4 vCPU-hours."]}}